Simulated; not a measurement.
{"formula": "Hg2Ru2O7", "space_group": "Fd-3m", "property": "band gap", "method": {"name": "HSE06, without phonons or spin–orbit coupling", "program": "dft", "known_error": "In our one test on a magnet of a 4d or 5d metal HSE06's gap was about 2 eV wider than the measured one, and in 44 magnetic insulators of 3d metals it missed by 0.7 eV on average."}, "notes": ["Whether the gap is direct is judged in the zone of the magnetic cell, which is twice as large as the crystal's primitive cell and folds its bands.", "HSE06 with spin–orbit coupling isn't set up here for magnets.", "Spin–orbit coupling, which is left out, may change this gap.", "The remaining notes are on the crystal's structure and ground state.", "The ground state's band edges weren't searched for again with spin–orbit coupling, so its gap with that may be too wide. The ground state's two gaps alone don't show whether spin–orbit coupling has inverted the bands.", "The magnetic orders were compared without spin–orbit coupling, which is strong on Ru, and can change which is lowest.", "r²SCAN can choose the wrong magnetic order, or give one to a crystal that really has none."], "caution": "Some of these results are doubtful; see the notes after them.", "structure": {"origin_choice": 2, "cell": {"a": 10.225}, "sites": [["Hg", "16c", 0, 0, 0], ["Ru", "16d", 0.5, 0.5, 0.5], ["O", "8a", 0.125, 0.125, 0.125], ["O", "48f", 0.4333, 0.125, 0.125]], "relaxed_in": "r²SCAN", "starting_structure": "a measured one from the Crystallography Open Database"}, "values": {"band_gap_eV": 1.09, "gap_type": "indirect", "least_direct_gap_eV": 1.22, "band_gap_with_spin_orbit_eV": null}, "ground_state": {"method": "r²SCAN", "program": "dft", "energy_above_hull_meV_per_atom": 0, "band_gap_eV": 0.08, "band_gap_with_spin_orbit_eV": 0.07, "magnetic_order": "antiferromagnetic"}, "notes_on_the_results": {"notes": ["HSE06 can hold up moments and open a false gap in a compound of a 4d or 5d metal that is really a metal, as many ruthenates and molybdates are.", "The remaining notes are on the crystal's structure and ground state.", "In its magnetic order, a distortion shifts atoms by up to 0.05 Å, which is averaged out in the structure that is given."]}, "run_times": {"this_property": ["HSE06 single point with band energies (44 atoms, 18 k-points, bands at 5 k-points, spin-polarised): 2.2 min on 32 vCPUs (AMD EPYC)."]}}